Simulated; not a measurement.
{"formula": "CaAs2", "space_group": "P2_1/m", "property": "Seebeck coefficient against doping and temperature", "of": {"carriers": "electrons"}, "method": {"name": "Boltzmann equation at a constant relaxation time, on r²SCAN's bands with spin–orbit coupling", "program": "The DFT code and BoltzTraP2 26.3.1", "known_error": "In our tests on six undoped semimetals at 300 K, it had the wrong sign in four, and missed the measured coefficients by 9 to 177 μV/K. In later tests with the DFT code on ScAs and WSi₂, whose bands overlap by over 1 eV, it had the right signs, and missed their small coefficients by up to 7 μV/K. In our tests on 18 doped crystals with gaps under 1 eV in r²SCAN, it missed 76 measured coefficients by 24 μV/K in the median, and nine in ten by under 100."}, "notes": ["BoltzTraP2 interpolated the bands from 605 k-points that symmetry leaves distinct, and misses further points near the edges by about 3 meV.", "Each mass is that of one parabolic band with as many electrons and the same conductivity or Seebeck coefficient. Those are of the electrons alone, and count the undoped crystal's own among them.", "The values without an axis are for grains of all orientations side by side. In so low a symmetry the axes are the conductivity's principal ones, which are found anew at each doping and temperature.", "While one sign of carrier conducts, the coefficient depends on how the relaxation time changes with energy, and not on its length. The second set of values has scattering in proportion to the density of states, which in doped crystals missed measurements by more, nearly always falling short, and sometimes had the wrong sign. Among undoped semimetals it had the measured sign in CoSi, NbP, NbAs, TaAs and ScAs, but on r²SCAN's bands not in Fe₂VAl.", "Doping only moves the Fermi level in the static crystal's bands, which is crude at 10²¹ per cm³. Phonon drag and polarons are left out, and whether the crystal can be so doped or so heated isn't calculated."], "caution": "Some of these results are doubtful; see the notes after them.", "structure": {"cell": {"a": 4.428, "b": 3.755, "c": 8.433, "beta": 98.64}, "sites": [["Ca", "2e", 0.1166, 0.25, 0.2231], ["As", "2e", 0.4288, 0.25, 0.9008], ["As", "2e", 0.6765, 0.25, 0.4806]], "relaxed_in": "r²SCAN", "starting_structure": "a calculated one from the Alexandria database"}, "values": {"net_doping_per_cm3": [1e+18, 1e+19, 1e+20, 1e+21], "seebeck_coefficient_microvolt_per_K": {"300 K": [-22, -126, -100, -42], "600 K": [-33, -72, -159, -81], "900 K": [-42, -59, -157, -116]}, "seebeck_coefficient_with_scattering_by_density_of_states_microvolt_per_K": {"300 K": [53, 29, -29, 11], "600 K": [42, 42, -6, 1], "900 K": [28, 28, 18, -8]}, "seebeck_coefficient_by_axis_microvolt_per_K": {"best conducting": {"300 K": [-20, -145, -118, -41], "600 K": [-72, -113, -180, -79], "900 K": [-91, -108, -187, -113]}, "second": {"300 K": [19, -88, -86, -33], "600 K": [63, 26, -145, -70], "900 K": [58, 42, -142, -113]}, "third": {"300 K": [-116, -144, -53, -74], "600 K": [-88, -107, -88, -114], "900 K": [-53, -64, -61, -136]}}, "conductivity_over_relaxation_time_1e18_per_ohm_m_s": {"300 K": [1.7, 2.2, 12, 68], "600 K": [4.4, 4.6, 11, 65], "900 K": [8.1, 8.2, 12, 61]}, "conductivity_over_relaxation_time_by_axis_1e18_per_ohm_m_s": {"best conducting": {"300 K": [2.5, 3.1, 21, 150], "600 K": [6.8, 7.2, 20, 140], "900 K": [13, 13, 22, 120]}, "second": {"300 K": [1.8, 2.1, 9.6, 40], "600 K": [4.2, 3.9, 8.0, 38], "900 K": [6.9, 6.7, 7.9, 36]}, "third": {"300 K": [0.85, 1.4, 4.9, 20], "600 K": [2.3, 2.5, 4.4, 21], "900 K": [4.3, 4.4, 5.5, 22]}}, "undoped_seebeck_coefficient_microvolt_per_K": {"300 K": -5, "600 K": -28, "900 K": -40}, "undoped_seebeck_coefficient_with_scattering_by_density_of_states_microvolt_per_K": {"300 K": 55, "600 K": 42, "900 K": 28}, "undoped_seebeck_coefficient_by_axis_microvolt_per_K": {"best conducting": {"300 K": -2, "600 K": -67, "900 K": -89}, "second": {"300 K": 33, "600 K": 66, "900 K": 60}, "third": {"300 K": -103, "600 K": -84, "900 K": -52}}, "undoped_conductivity_over_relaxation_time_1e18_per_ohm_m_s": {"300 K": 1.7, "600 K": 4.4, "900 K": 8.1}, "undoped_conductivity_over_relaxation_time_by_axis_1e18_per_ohm_m_s": {"best conducting": {"300 K": 2.5, "600 K": 6.7, "900 K": 13}, "second": {"300 K": 1.8, "600 K": 4.2, "900 K": 6.9}, "third": {"300 K": 0.81, "600 K": 2.3, "900 K": 4.3}}, "undoped_carriers_of_each_sign_per_cm3": {"300 K": 4.1e+18, "600 K": 1.6e+19, "900 K": 4.2e+19}, "fermi_level_above_the_conduction_band_bottom_eV": {"300 K": [0.0, 0.03, 0.13, 0.34], "600 K": [-0.02, 0.0, 0.09, 0.32], "900 K": [-0.04, -0.03, 0.05, 0.3]}, "conductivity_mass_in_electron_masses": {"300 K": [0.17, 0.18, 0.24, 0.41], "600 K": [0.24, 0.25, 0.28, 0.43], "900 K": [0.31, 0.32, 0.33, 0.46]}, "seebeck_mass_in_electron_masses": {"300 K": [0.51, 0.56, 0.78, 1.4], "600 K": [0.76, 0.77, 0.87, 1.4], "900 K": [0.98, 0.98, 1.0, 1.4]}, "highest_power_factor_over_relaxation_time_1e10_W_per_m_K2_s": {"300 K": 12, "600 K": 43, "900 K": 81}, "doping_at_that_power_factor_per_cm3": {"300 K": 1e+21, "600 K": 1e+21, "900 K": 1e+21}, "seebeck_coefficient_at_that_power_factor_microvolt_per_K": {"300 K": -42, "600 K": -81, "900 K": -116}, "with_a_coefficient_of_at_least_100_microvolt_per_K": {"highest_power_factor_over_relaxation_time_1e10_W_per_m_K2_s": {"300 K": 12, "600 K": 39}, "doping_at_that_power_factor_per_cm3": {"300 K": 9e+19, "600 K": 5e+20}, "seebeck_coefficient_at_that_power_factor_microvolt_per_K": {"300 K": -103, "600 K": -101}}, "overlap_of_these_bands_eV": 0.02}, "ground_state": {"method": "r²SCAN", "program": "dft", "energy_above_hull_meV_per_atom": 19, "magnetic_order": "none"}, "notes_on_the_results": {"notes": ["The undoped crystal's own electrons and holes change the coefficient by 10 μV/K or more up to 10¹⁹ per cm³ at 300 K, up to 10²⁰ at 600 K and up to 10²⁰ at 900 K, and the second set's often at heavier doping and lower temperature too. Those values hang on the overlap, and on giving electrons and holes the same relaxation time. r²SCAN can close a real gap.", "The bands have an overlap of 0.02 eV, against an overlap of 0.13 eV without spin–orbit coupling. A narrow gap or an overlap can change much with the method, and these results with it.", "Within 0.3 eV of their bottom, the conduction bands have minima at a point near k = (0.5, 0, −0.19) (2 valleys), at a point near k = (0.19, 0, 0.17) (2 valleys, 0.04 eV higher), at a point near k = (0, 0.43, 0) (2 valleys, 0.22 eV higher) and at the zone-boundary point k = (0.5, 0, 0) (one valley, 0.24 eV higher). Here k is in the reciprocal axes of the conventional cell. Valleys with a barrier of under 15 meV between them count as one.", "If the real crystal has a gap, even HSE06 may leave it too narrow or closed, since the structure was relaxed without one, which can move the bonds that set it.", "The undoped values hang on the overlap, and the coefficient above all on the assumption that electrons and holes have the same relaxation time. At 300, 600 and 900 K the two sets disagree even in its sign, so the bands alone don't settle it.", "The highest power factor is sought among the dopings of 10¹⁷ to 10²¹ per cm³ that give the coefficient the carriers' own sign, and leave the Fermi level within 0.5 eV of the overlap. At 300, 600 and 900 K it is still rising at one of those limits. At 300 and 600 K its coefficient is under 100 μV/K in size, so the carriers' own conduction of heat would leave a poor thermoelectric.", "The remaining notes are on the crystal's structure and ground state.", "Learned potentials relaxed some other structures of this formula and put them higher, and DFT didn't calculate them, so one may still be lower.", "The ground state's bands, in r²SCAN, touch or overlap only slightly, and that functional can close a real gap."]}, "run_times": {"this_property": ["r²SCAN+SOC single point with band energies, 3 runs (6 atoms, 144 k-points): from 16 s (bands at 86 k-points) to 27 s (bands at 259 k-points) on 16 vCPUs (AMD EPYC), summing to 65 s.", "BoltzTraP2, band interpolation and Boltzmann transport (6 atoms, 6 bands, 605 irreducible k-points): 8 s on 4 vCPUs (AMD EPYC).", "BoltzTraP2, band interpolation and search for valleys (6 atoms, 6 bands, 605 irreducible k-points): 6 s on 4 vCPUs (AMD EPYC).", "Together these used 18 vCPU-minutes."]}}